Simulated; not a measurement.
{"formula": "PbAu2Cl8", "space_group": "I422", "property": "Bader charges", "method": {"name": "r²SCAN+rVV10, with Bader's analysis of the density", "program": "our DFT code", "known_error": "In our tests on over 100 crystals, our DFT code's and VASP's mean charges of an element differed by 0.01 e in the median, and by about 0.3 e at most, in perchlorates, where our DFT code's match a calculation with all the electrons."}, "notes": ["A Bader charge is not an oxidation state: in a salt it's usually smaller, and in an alloy it also counts how the atoms share the space.", "Our own script averages the atoms' charges, and gives any maximum of the density on a bond between two like atoms of a non-metal or metalloid to those atoms.", "The values leave out spin–orbit coupling.", "The remaining notes are on the crystal's structure and ground state.", "In our tests on compounds of Rh, Ir, Pd, Pt or Au with oxygen or a halogen, the gap in r²SCAN+rVV10 was typically 30 to 50% narrower than HSE06's, which may itself be too wide."], "values": {"mean_charges_e": {"Pb": 1.37, "Au": 0.87, "Cl": -0.39}, "mean_basin_volumes_Å3": {"Pb": 23.1, "Au": 19.8, "Cl": 27.5}}, "structure": {"cell": {"a": 6.87, "c": 12.326}, "sites": [["Pb", "2a", 0, 0, 0], ["Au", "4d", 0, 0.5, 0.25], ["Cl", "16k", 0.1639, 0.3236, 0.6199]], "relaxed_in": "r²SCAN+rVV10", "starting_structure": "a calculated one from the Open Quantum Materials Database"}, "ground_state": {"method": "r²SCAN+rVV10", "program": "our DFT code", "energy_above_hull_meV_per_atom": 0, "magnetic_order": "none"}, "notes_on_the_results": {"notes": ["The basins leave out 3% of the cell, where the density is under 0.001 electrons per bohr³."]}, "run_times": {"this_property": ["Our DFT code, r²SCAN+rVV10 single point with Bader charges (11 atoms, 147 k-points): 17 s on 4 vCPUs (AMD EPYC)."]}}